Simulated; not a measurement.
{"formula": "GaPaF6", "space_group": "Fm-3m", "property": "refractive index and optical absorption", "method": {"name": "r²SCAN by independent particles, moved to HSE06's gap, without excitons, local fields, phonons or spin–orbit coupling", "program": "dft", "known_error": "In our tests on 54 crystals with direct gaps over 1.2 eV, it missed the refractive index measured below the gap by 3% on average, while Abbe numbers were about a quarter too high, and absorption near the edge was often only half the measured."}, "notes": ["If p, d or f levels of Pa form a band edge, spin–orbit coupling mixes them, which can brighten a weak or forbidden transition, though not one that parity forbids. r²SCAN misplaces the f levels of Pa, so the transitions from or to them are unreliable.", "The onsets share the error of HSE06's gap. In our three tests on gaps that end in an empty f level, HSE06 without spin–orbit coupling lay 0 to 1.1 eV above the measured optical gap.", "The remaining notes are on the crystal's structure and ground state.", "Few compounds of Pa have been made, so a missing competing phase is likelier than usual.", "Where empty 5f levels set the gap, that in r²SCAN can be far narrower than a hybrid functional's, and we haven't tested it against measurement."], "caution": "Some of these results are doubtful; see the notes after them.", "values": {"refractive_index_at_long_wavelengths": 1.47, "electronic_permittivity": 2.17, "refractive_index_at_589_nm": 1.5, "abbe_number": 28, "onset_of_direct_absorption_at_1_per_μm_eV": 5.24, "onset_above_band_gap_eV": 1.46, "onset_of_direct_absorption_at_10_per_μm_eV": 5.28, "direct_absorption_at_589_nm_per_μm": 0, "efficiency_of_an_ideal_solar_cell_0.5_μm_thick_by_direct_absorption_percent": 0.0}, "structure": {"cell": {"a": 9.376}, "sites": [["Ga", "4a", 0, 0, 0], ["Pa", "4b", 0.5, 0.5, 0.5], ["F", "24e", 0.2755, 0, 0]], "relaxed_in": "r²SCAN", "starting_structure": "a calculated one from the Alexandria database"}, "ground_state": {"method": "r²SCAN", "program": "dft", "energy_above_hull_meV_per_atom": 181, "magnetic_order": "none"}, "notes_on_the_results": {"notes": ["Every transition is moved up by 1.22 eV, which makes the least direct gap 3.80 eV, as in HSE06. That is also its band gap, to within 0.02 eV.", "The transition across r²SCAN's least direct gap, at L, is forbidden or nearly so: its Kane energy 2|p|²/m is under 0.01 eV. No transition at that point up to 3.0 eV higher has a mean Kane energy of 1 eV.", "Direct absorption that is under 1 per μm, but can still matter in a thick piece, begins at the least direct gap of 3.80 eV.", "Up to 11 eV, the mean ε₂, smoothed by 0.1 eV, has 6 peaks, of which the lowest in energy and the most prominent are 4.4 at 5.4 eV, 3.5 at 7.4 eV, 3.9 at 7.9 eV and 2.5 at 10.5 eV.", "Spin–orbit coupling, which is left out, narrows the least direct gap by 0.08 eV, and may move the onsets by as much."]}, "run_times": {"this_property": ["HSE06 single point (8 atoms, 4×4×4 k-mesh): 18 s on 16 vCPUs (AMD EPYC).", "r²SCAN single point with independent-particle optics (8 atoms, 5×5×5 k-mesh, 84 bands, k·p interpolation between the k-points): 24 s on 4 vCPUs (Intel Xeon).", "r²SCAN single point with independent-particle optics (8 atoms, 5×5×5 k-mesh, 1 k-point for the optics, 29 empty bands): 11 s on 4 vCPUs (Intel Xeon).", "Together these used 7.1 vCPU-minutes."]}}